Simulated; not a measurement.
{"formula": "Fe3O2(BO3)", "space_group": "P2/m", "property": "surface energy and band edges", "of": {"face": "(0 0 1)", "terminations": ["O, with 2 Fe at 0.33 Å beneath it as cut", "2 O, with Fe at 0.36 Å beneath it as cut"]}, "method": {"name": "r²SCAN+U (U = 2.5 eV on Fe) on a slab", "program": "dft", "known_error": "Magnets with a gap are untested, and on ten faces of other crystals ionisation energies were on average 0.8 eV too low in r²SCAN and 0.4 eV off in HSE06, and up to 1.7 and 1.1 too low. No slab in those tests had a U."}, "notes": ["The slab was started in the crystal's magnetic order, and no other was tried at the face.", "The moments are sizes, for each element's outermost atoms, however deep those lie. Each is within a sphere whose radius is about 0.4 of its atom's shortest bond, so a change in that bond at the face changes the value by that alone.", "The cut breaks 17.7 Fe–O (2.06 to 2.09 Å) bonds per nm², for the two new faces together.", "The slab's two sides differ, so its energy and stress are their means, and any pair of numbers is in the order of the terminations.", "The slab is bare and stoichiometric. A learned potential (PET-OMat) chose its cut and starting positions, from which r²SCAN+U relaxed it, with its middle held. A reconstruction may have been missed.", "The remaining notes are on the crystal's structure and ground state.", "In our tests on oxides, the gap in r²SCAN with a U missed measured ones by 0.5 eV on average, and was about as often too wide as too narrow.", "r²SCAN+U can choose the wrong magnetic order, or give one to a crystal that really has none."], "caution": "Some of these results are doubtful; see the notes after them.", "structure": {"cell": {"a": 5.499, "b": 3.083, "c": 10.66, "beta": 93.3}, "sites": [["Fe", "1a", 0, 0, 0], ["Fe", "1c", 0, 0, 0.5], ["Fe", "1d", 0.5, 0, 0], ["Fe", "1h", 0.5, 0.5, 0.5], ["Fe", "2n", 0.2214, 0.5, 0.772], ["B", "2m", 0.2829, 0, 0.2573], ["O", "2m", 0.0591, 0, 0.1923], ["O", "2m", 0.2944, 0, 0.3872], ["O", "2m", 0.505, 0, 0.8048], ["O", "2n", 0.1807, 0.5, 0.5883], ["O", "2n", 0.2368, 0.5, 0.9687]], "relaxed_in": "r²SCAN+U (U = 2.5 eV on Fe)", "starting_structure": "a calculated one from the Materials Project", "slab": {"atoms": 72, "thickness_A": 21.3, "surface_cell": {"a": 5.5, "b": 6.17, "gamma": 90.0}}}, "values": {"mean_surface_energy_J_per_m2": 1.04, "ionisation_energy_eV": [4.47, 5.63], "electron_affinity_eV": [3.76, 4.92], "mean_tensile_surface_stress_averaged_over_directions_N_per_m": 4.5, "outer_atoms_move_out_from_slab_middle_A": [{"O": 0.13}, {"O": -0.1}], "moment_within_spheres_of_topmost_atoms_μB": [{"Fe": 3.55}, {"Fe": {"least": 3.34, "greatest": 3.89}}], "their_moment_within_spheres_in_the_crystal_μB": [{"Fe": {"least": 3.57, "greatest": 3.93}}, {"Fe": 3.35}]}, "ground_state": {"method": "r²SCAN+U", "program": "dft", "energy_above_hull_meV_per_atom": 0, "magnetic_order": "antiferromagnetic", "kind_of_order_is_decided_in_this_method": false}, "notes_on_the_results": {"notes": ["Those differ slightly, which adds to the error of any difference between the runs, and can by itself fail a check.", "A calculation of the band edges in HSE06 failed.", "In the slab's middle, the orbitals that have a U started from the crystal's own filling. Near its faces they went on from a thinner slab's, which had started from that too. The free atoms were slightly shaken. Some or all of the outer Fe ions ended in another filling than the crystal's. The outer ions' other fillings weren't searched, and one may lie lower.", "The remaining notes are on the crystal's structure and ground state.", "The lowest calculated mixture of competing phases rests on the fitted energy of Fe, with which that metal's compounds are usually off by 0.1 eV for each of its atoms, and seldom by over 0.3. Alloys and other metal-rich compounds of Fe are left out in r²SCAN+U, and one of them might lower the mixture.", "The magnetic order is undecided, since the lowest states are too close to rank with confidence.", "In its magnetic order, a distortion shifts atoms by up to 0.03 Å, which is averaged out in the structure that is given."]}, "run_times": {"this_property": ["The learned potential PET-OMat, first guess at the structure, which DFT may not use (36 atoms): 11 s on 4 vCPUs (AMD EPYC).", "The learned potential PET-OMat, screening and relaxations of candidate slabs, 4 runs: from 2.0 min (at most 96 atoms, 1 face) to 12 min (at most 200 atoms, 10 faces) on 16 vCPUs (Intel Xeon), summing to 21 min.", "r²SCAN+U single point, 2 runs (216 atoms, spin-polarised, cell with vacuum): 41 min (9 k-points) and 3.6 h (25 k-points) on 32 vCPUs.", "r²SCAN+U single point, 14 runs (spin-polarised): from 19 s (36 atoms, 9 k-points, cell with vacuum) to 50 min (108 atoms, 60 k-points, cell with vacuum) on 16 vCPUs, summing to 2.3 h.", "r²SCAN+U single point, with its SCF unconverged, 5 runs (spin-polarised, cell with vacuum): from 62 min to 3.7 h (both of those: 108 atoms, 18 k-points) on 32 vCPUs, summing to 13 h.", "r²SCAN+U single point, out of memory (216 atoms, 9 k-points, spin-polarised, cell with vacuum): 50 s on 32 vCPUs (Intel Xeon).", "r²SCAN+U relaxation in a fixed cell, 7 runs (spin-polarised): from 2.7 min (36 atoms, 108 k-points, 6 steps) to 25 min (108 atoms, 28 k-points, cell with vacuum, 7 steps) on 16 vCPUs, summing to 64 min.", "r²SCAN+U relaxation in a fixed cell (36 atoms, 660 k-points, spin-polarised, 7 steps): 21 min on 32 vCPUs (Intel Xeon).", "r²SCAN+U single point with band energies, 3 runs (spin-polarised): from 26 s (36 atoms, 60 k-points, bands at 1 k-point) to 4.9 min (72 atoms, 30 k-points, bands at 29 k-points, cell with vacuum) on 16 vCPUs, summing to 5.9 min.", "HSE06 single point, 2 runs (36 atoms, 24 k-points, spin-polarised): 69 s to 2.3 min each on 16 vCPUs.", "PBEsol+U single point, 2 runs (36 atoms, 8 k-points, spin-polarised): 15 s each on 4 vCPUs (AMD EPYC).", "PBEsol+U search for the lowest filling of the orbitals (36 atoms, 8 k-points, spin-polarised, light settings): 4.6 min on 4 vCPUs (AMD EPYC).", "HSE06 single point, with its SCF unconverged, 2 runs (36 atoms, 9 k-points, spin-polarised, cell with vacuum): 4.2 to 6.8 min each on 16 vCPUs (Intel Xeon).", "HSE06 single point, with its SCF unconverged, 2 runs (72 atoms, 8 k-points, spin-polarised, cell with vacuum): 24 to 43 min each on 32 vCPUs (Intel Xeon).", "r²SCAN+U single point, 2 runs (108 atoms, spin-polarised, cell with vacuum): 50 min (18 k-points) and 2.6 h (60 k-points) on 32 vCPUs.", "Together these used 777 vCPU-hours.", "These runs were for 5 cuts of its faces together."]}}